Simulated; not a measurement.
{"step": "Si–Si + H₂ → Si–H + H–Si", "site": "a vacancy of O", "place": "1.3 Å into the Si from interface 2, Si(001) under Si₄O₅N₂", "stack": "Si₄O₅N₂ on Si(001)", "series": ["the reactions of one O vacancy (at O121, a vacancy of O) in a stack of Si₄O₅N₂ on Si(001), by the reagent"], "model": "The clean cell has 236 atoms and is 11.5 × 11.5 Å in the plane. It repeats 18 Å of Si and 11 Å of amorphous Si₄O₅N₂, with no vacuum. In the plane the Si has r²SCAN's lattice constant (a = 5.444 Å). The film is one small, fully bonded network of about 2.4 g/cm³, which stands in for the glass. The channel's atoms with one, two and three bonds to O or N number 4, 4 and 1 at interface 1, and 4, 5 and 3 at interface 2. The cell is one of 48 networks that were annealed by switching bonds under a model of springs, with six H atoms on chosen sorts of site. The learned potential PET-MAD relaxed the lowest, and r²SCAN chose among eight for a low energy, a clean gap, a small field in the channel and a usual density. The cell was aged until 47 anneals and pushes with PET-MAD proposed nothing that r²SCAN put 0.01 eV lower. r²SCAN then relaxed its atoms and its period. A real interface has many local structures, and this is only one.", "method": "Plane-wave PAW DFT in our DFT code, with waves that fade out about a cutoff of 510 eV and end at 561, the one k-point (¼, ¼, ¼) and 0.01 eV of Gaussian smearing. A model of springs sketched routes for this step, with its possible partners and the sides from which they meet. PET-MAD and another learned potential followed those, and proposed 2 routes. The meta-GGA r²SCAN took a single point at each one's top, and relaxed the ends of each, with all atoms free in a fixed lattice. It ran a climbing-image nudged elastic band of five inner images on 1 of them. The screened hybrid HSE06 then relaxed that route's ends and band again. The values in the double range-separated hybrid HISS are single points on HSE06's structures. The values in r²SCAN+rVV10 and the GGA RPBE are single points on r²SCAN's structures. The periodic images of each stage's fitted dipole are removed by this study's own model of layered dielectrics. Every functional's start, top and end were solved with a search for lower electronic states. This is one step at one site of one model, and another mechanism can be lower. The energies have no vibrations, tunnelling or temperature.", "known_errors": "Against 10 measured activation energies of H₂'s reaction with dangling bonds and of the H's loss, with zero-point terms, HSE06 was 0.35 eV off on average (16% of their size). That missed our marks, but beat predicting no change between like cases. The others' mean misses were: HISS 0.36 eV (17%), r²SCAN 0.39 eV (18%). At the Si and Ge of a channel, its barriers counted from H₂ in the gas were on average 0.33 eV too low (21%), and its energies to free an H atom 0.48 eV too high (18%). Some of the measured barriers count from H₂ dissolved in the oxide, which could move that first error by 0.1 eV (6%) either way. Those are all in Si, SiGe, SiC or SiO₂, and no other material's, passivant's or step's energy was checked. In 162 cases drawn at random, a wider search from another seed found a top over 0.1 eV lower in r²SCAN for 11, by up to 1.05 eV (65% of its barrier). In 124 cases, VASP's r²SCAN barrier on the same structures differed by 0.01 eV on average (0.9%). A site alone was relaxed once from the clean stack's structure, with no search for lower forms. ", "conventions": "The reaction energy is the end's less the start's. Each is this route's own local minimum, with the reactants or the products side by side, and their lowest form can lie well under it. Atoms keep their numbers in the clean stack, but for added ones and the site's own H, which follow those, and z runs across the layers. Each near atom is given in one periodic image, so a bond may cross the cell's edge. An IAO charge is an atom's charge in our DFT code's intrinsic atomic orbitals.", "bonds_in_HSE06": {"broken": ["Si3–Si14", "H237–H238"], "formed": ["Si3–H238", "Si14–H237"]}, "barrier_eV": {"HSE06": 1.05, "HISS": 1.15, "r²SCAN": 0.99, "r²SCAN+rVV10": 0.99, "RPBE": 0.98}, "reverse_barrier_eV": {"HSE06": 1.49, "HISS": 1.71, "r²SCAN": 1.44, "r²SCAN+rVV10": 1.42, "RPBE": 1.28}, "reaction_energy_eV": {"HSE06": -0.44, "HISS": -0.56, "r²SCAN": -0.45, "r²SCAN+rVV10": -0.43, "RPBE": -0.3}, "eV over the neutral site alone and H₂ in the gas": {"start": {"HSE06": 0.55, "HISS": 0.52, "r²SCAN": 0.5, "r²SCAN+rVV10": 0.4, "RPBE": 0.86}, "top": {"HSE06": 1.6, "HISS": 1.67, "r²SCAN": 1.49, "r²SCAN+rVV10": 1.39, "RPBE": 1.84}, "end": {"HSE06": 0.12, "HISS": -0.05, "r²SCAN": 0.05, "r²SCAN+rVV10": -0.03, "RPBE": 0.56}}, "agreement_of_the_functionals": {"spread_of_the_barrier": "0.17 eV, or 16% of HSE06's barrier", "all_give_the_reaction_energy_one_sign": true}, "paths": {"HSE06": {"distance_along_it_angstrom": [0.0, 0.72, 1.27, 2.06, 2.92, 3.65, 4.49], "uncorrected_energy_eV": [0.0, 0.08, 0.3, 1.05, -0.09, -0.33, -0.44], "lengths_angstrom": {"Si3–Si14": [2.37, 2.39, 2.42, 2.62, 2.99, 3.22, 3.23], "Si3–H238": [2.34, 2.25, 2.06, 1.67, 1.49, 1.47, 1.47], "Si14–H237": [3.01, 2.75, 2.47, 1.94, 1.5, 1.46, 1.47], "H237–H238": [0.75, 0.75, 0.77, 1.04, 1.78, 1.93, 2.11]}}, "r²SCAN": {"distance_along_it_angstrom": [0.0, 0.22, 1.43, 2.22, 3.04, 3.82, 4.7], "uncorrected_energy_eV": [0.0, 0.01, 0.29, 0.99, -0.08, -0.33, -0.45], "lengths_angstrom": {"Si3–Si14": [2.38, 2.38, 2.42, 2.62, 2.96, 3.23, 3.24], "Si3–H238": [2.37, 2.38, 2.06, 1.68, 1.5, 1.47, 1.47], "Si14–H237": [3.04, 3.0, 2.49, 1.95, 1.52, 1.47, 1.47], "H237–H238": [0.75, 0.74, 0.77, 1.04, 1.77, 1.92, 2.14]}}}, "hydrogen's_vibrations_in_r²SCAN": {"moving_atoms_with_all_others_held": ["H237", "H238"], "harmonic_modes_per_cm": {"start": [321, 354, 457, 639, 769, 4313], "top": ["1058i", 550, 965, 1044, 1625, 1821], "end": [607, 776, 823, 889, 2201, 2245], "H₂ in the gas": [4437]}, "zero_point_energy_to_add_eV": {"barrier": {"H": -0.053, "D": -0.037}, "top_over_H₂_in_the_gas": {"H": 0.1, "D": 0.07}, "reverse_barrier": {"H": -0.095, "D": -0.067}, "reaction_energy": {"H": 0.043, "D": 0.03}}}, "rates": {"about": "Estimates as (kT/h) exp(−barrier/kT), with any zero-point term above, and with no entropy or tunnelling. They are for atoms that already lie as at that end, so the supply of a reactant isn't in them. A barrier under 0.15 eV has none, nor has a path with no top between its ends, or an end that is held or that lies over a dip. The isotope ratio is from the harmonic partition functions of the modes above. An error of 0.1 eV is a factor of 18 at 125 °C, and of 6 at 400 °C.", "forward at 125 °C": {"log10_per_second": {"HSE06": 0.3, "HISS": -1.0, "r²SCAN": 1.1, "r²SCAN+rVV10": 1.1, "RPBE": 1.2}, "spread_in_decades": 2.2, "rate_over_that_with_D_for_every_moving_H": 2.6}, "forward at 400 °C": {"log10_per_second": {"HSE06": 5.7, "HISS": 4.9, "r²SCAN": 6.1, "r²SCAN+rVV10": 6.1, "RPBE": 6.2}, "spread_in_decades": 1.3, "rate_over_that_with_D_for_every_moving_H": 2.2}, "reverse at 125 °C": {"log10_per_second": {"HSE06": -4.7, "HISS": -7.5, "r²SCAN": -4.1, "r²SCAN+rVV10": -3.9, "RPBE": -2.1}, "spread_in_decades": 5.4, "rate_over_that_with_D_for_every_moving_H": 2.5}, "reverse at 400 °C": {"log10_per_second": {"HSE06": 2.7, "HISS": 1.1, "r²SCAN": 3.1, "r²SCAN+rVV10": 3.2, "RPBE": 4.3}, "spread_in_decades": 3.2, "rate_over_that_with_D_for_every_moving_H": 1.9}}, "electrons_in_HSE06": {"gap of Si, eV": 1.13, "start": {"iao_charges": {"H237": -0.01, "H238": 0.05, "Si3": 0.99, "Si14": -0.06}}, "top": {"iao_charges": {"H237": 0.08, "H238": -0.09, "Si3": 1.07, "Si14": -0.09}}, "end": {"iao_charges": {"H237": -0.08, "H238": -0.15, "Si3": 1.11, "Si14": 0.08}}}, "ends_in_HSE06": {"start": [{"atom": "H237", "bonds_angstrom": {"H238": 0.749}}, {"atom": "H238", "bonds_angstrom": {"H237": 0.749}}, {"atom": "Si3", "bonds_angstrom": {"O120": 1.634, "O232": 1.643, "Si2": 2.371, "Si14": 2.374}, "bond_angles_degrees": [83.7, 99.6, 102.9, 109.0, 120.7, 140.6]}, {"atom": "Si14", "bonds_angstrom": {"Si6": 2.323, "Si23": 2.368, "Si3": 2.374, "Si26": 2.402}, "bond_angles_degrees": [91.2, 102.0, 105.4, 116.1, 117.6, 118.0]}], "end": [{"atom": "H237", "bonds_angstrom": {"Si14": 1.474}}, {"atom": "H238", "bonds_angstrom": {"Si3": 1.472}}, {"atom": "Si3", "bonds_angstrom": {"H238": 1.472, "O232": 1.605, "O120": 1.642, "Si2": 2.296}, "bond_angles_degrees": [101.6, 106.3, 107.9, 113.1, 113.6, 114.4]}, {"atom": "Si14", "bonds_angstrom": {"H237": 1.474, "Si26": 2.325, "Si6": 2.341, "Si23": 2.386}, "bond_angles_degrees": [95.6, 97.6, 104.1, 107.8, 126.5, 127.7]}]}, "near_atoms_in_HSE06_angstrom": {"start": {"H238": [-0.46, 0.2, -0.58], "H237": [-0.41, -0.36, -0.08], "Si3": [0.37, 1.17, 1.38], "O232": [0.67, 2.07, 0.03], "O221": [2.49, 0.2, -0.84], "O228": [-1.4, -1.42, -2.14], "N142": [-0.65, -2.66, 0.34], "Si181": [-0.43, -2.5, -1.4], "N130": [1.27, -2.1, -1.59], "Si2": [-1.98, 1.34, 1.61], "Si153": [1.93, -0.62, -2.16], "H122": [-2.44, 1.55, 0.22], "Si14": [1.12, -0.8, 2.47], "O217": [0.8, 0.28, -2.93], "O120": [1.37, 1.92, 2.43], "O208": [-2.0, 1.24, -2.17], "Si6": [0.82, -2.79, 1.31], "Si159": [-2.5, -0.28, -2.46], "Si184": [0.66, 3.25, -1.05], "Si1": [-2.17, -2.68, 1.17], "Si11": [-2.56, -0.72, 2.56], "Si156": [2.24, -3.01, -0.43], "Si162": [3.83, 1.01, -0.38], "O195": [-0.85, 3.46, -1.55], "Si23": [-0.68, -0.69, 4.01], "O193": [3.63, -2.38, 0.11], "Si12": [1.22, 3.51, 2.85], "Si26": [3.02, -0.62, 3.92], "Si8": [5.15, 1.17, 1.52], "Si17": [5.02, -0.76, 2.74]}, "top, those over 0.1 Å from the start": {"H238": [0.0, 0.0, 0.0], "H237": [0.6, -0.36, 0.77], "Si3": [0.26, 1.18, 1.16], "O232": [0.46, 2.24, -0.07], "O228": [-1.35, -1.27, -2.01], "Si2": [-2.04, 1.25, 1.57], "H122": [-2.53, 1.46, 0.2], "Si14": [1.11, -0.85, 2.58], "O120": [1.43, 1.81, 2.13], "O208": [-2.01, 1.35, -2.13], "Si159": [-2.48, -0.17, -2.39], "Si184": [0.61, 3.4, -1.15], "O195": [-0.87, 3.68, -1.72], "Si12": [1.26, 3.36, 2.72]}, "end, those over 0.1 Å from the start": {"H238": [0.21, -0.09, 0.45], "H237": [1.95, -0.19, 1.64], "Si3": [-0.01, 1.27, 0.95], "O232": [0.39, 2.3, -0.21], "O221": [2.43, 0.32, -0.87], "O228": [-1.34, -1.22, -1.95], "Si181": [-0.41, -2.4, -1.32], "Si2": [-2.23, 1.39, 1.53], "H122": [-2.81, 1.64, 0.21], "Si14": [1.39, -1.05, 2.7], "O120": [1.02, 1.7, 2.15], "O208": [-2.01, 1.39, -2.11], "Si6": [0.88, -2.89, 1.36], "Si159": [-2.48, -0.14, -2.37], "Si184": [0.58, 3.48, -1.25], "O195": [-0.89, 3.78, -1.83], "Si23": [-0.6, -0.66, 3.95], "Si12": [1.14, 3.27, 2.7], "Si26": [3.19, -0.81, 4.15]}}, "run_times": ["r²SCAN relaxation in our DFT code (236 atoms): 60 s on 16 vCPUs (AMD EPYC).", "r²SCAN single point with a search for lower states in our DFT code, 5 runs (235 to 237 atoms): 93 to 482 s each on 16 vCPUs (AMD EPYC, AMD EPYC 9755, Intel Xeon).", "sketches of the reaction's routes from a model of springs: 4 s on 2 vCPUs (AMD EPYC).", "searches for saddles and their ends with a learned potential, and not DFT (237 atoms): 18 s on one shared H100.", "r²SCAN single point in our DFT code, 2 runs (237 atoms): 38 to 55 s each on 16 vCPUs (AMD EPYC, Intel Xeon 6975P-C).", "r²SCAN relaxation of a reaction's end in our DFT code, 5 runs (235 to 237 atoms): 80 to 193 s each on 16 vCPUs (AMD EPYC, Intel Xeon).", "search of the reaction's routes with the learned potential PET-MAD (237 atoms): 721 s on 16 vCPUs (Intel Xeon).", "r²SCAN elastic band in our DFT code (237 atoms): 2,054 s on 16 vCPUs (Intel Xeon).", "HSE06 relaxation in our DFT code (236 atoms): 245 s on 16 vCPUs (AMD EPYC).", "HSE06 single point with a search for lower states in our DFT code (236 atoms): 29 s on one H200.", "HSE06 relaxation of a reaction's end in our DFT code, 2 runs (235 to 237 atoms): 524 to 725 s each on 16 vCPUs (Intel Xeon).", "HSE06 relaxation of a reaction's end in our DFT code (237 atoms): 14 s on one H100.", "HSE06 elastic band in our DFT code (237 atoms): 1,821 s on 32 vCPUs (Intel Xeon).", "HSE06 single point with a search for lower states in our DFT code, 2 runs (237 atoms): 477 to 494 s each on 32 vCPUs (AMD EPYC).", "HSE06 single point with a search for lower states in our DFT code, 2 runs (235 to 237 atoms): 32 to 40 s each on one H100.", "HISS single point with a search for lower states in our DFT code, 3 runs (237 atoms): 620 to 1,284 s each on 32 vCPUs (AMD EPYC, Intel Xeon).", "HISS single point with a search for lower states in our DFT code (236 atoms): 48 s on one H200.", "HISS single point with a search for lower states in our DFT code (235 atoms): 57 s on one H100.", "RPBE single point with a search for lower states in our DFT code, 5 runs (235 to 237 atoms): 75 to 209 s each on 16 vCPUs (AMD EPYC, Intel Xeon).", "r²SCAN+rVV10 single point with a search for lower states in our DFT code, 5 runs (235 to 237 atoms): 96 to 432 s each on 16 vCPUs (AMD EPYC, AMD EPYC 9755, Intel Xeon).", "r²SCAN displacements of hydrogen in our DFT code, 3 runs (237 atoms): 187 to 270 s each on 16 vCPUs (AMD EPYC)."]}